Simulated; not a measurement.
{"material": "amorphous Si₀.₆Y₀.₄O₁.₅₄N₀.₁₇ on 4H-SiC", "family": "amorphous insulators on GaN and silicon carbide", "design": {"channel": "4H-SiC", "host": "Si", "guest": "Y", "share": 0.4, "nitrogen": 0.1}, "what": "one periodic stack of amorphous Si₀.₆Y₀.₄O₁.₅₄N₀.₁₇ and 4H-SiC(0001), with two interfaces", "formula": "Y16C120H24N8O72Si144", "method": "Quenched from the melt with the learned potential PET-MAD, and partly relaxed in r²SCAN with the channel's inner planes held. The barriers use this stack's line-up, HSE06 edges for the channel, and dielectric-dependent PBE0 edges for the vibrating glass. The channel is two mirrored halves, whose backs are capped with hydrogen and face each other across a gap.", "check_against_measurements": {"summary": "Barriers for holes were compared with 18 photoemission values from three groups, mostly of simple oxides on GaN. A change of insulator within one group's values was 0.63 eV off, against 1.03 eV for predicting no change, but among the metal oxides alone it was hardly better than predicting no change. Barriers for electrons failed the same check (1.6 eV off, no better than no change), and oxynitrides, the interface's own dipole and the other properties are unchecked.", "properties": {"barrier for holes": {"bar": "missed, with an error in a change of 0.63 eV, where 0.5 was allowed and predicting no change gives 1.03", "least_change_taken_as_resolved": "0.65 eV"}}, "failed": {"barrier for electrons": "an error in a change of 1.63 eV, against a bar of 0.50 and 1.60 for predicting no change"}}, "known_limit": "Against 12 measured cases on GaN and SiC, ten of this method's conduction edges were within about 0.8 eV, as often high as low. MgO's was about 3 eV too low, and that of an oxide of Al and Ti 1.5 eV too high. So a change in the barrier for electrons between insulators was no better than predicting none.", "caveats": ["By our own rule, a cell is partly crystallised if its cations' strongest Bragg peak is over half a perfect crystal's. Glassy ones have 0.15 to 0.4 of it, and some lie between.", "The hybrid's gaps of these glasses can miss those of real films by about 2 eV either way. Silica's is 9.9 eV against a measured 8.9 (Afanas'ev and Stesmans, 2000), and MgO's barriers on GaN are 2.3 eV for holes and 0.1 for electrons, against a measured 1.2 and 2.8 (Supardan and colleagues, 2019)."], "against_photoemission": "This very pair wasn't compared. In the check's SiO₂ on 4H-SiC, the insulator's conduction edge over the channel's valence edge is 0.13 eV above one group's measured value, and the barrier for holes is 0.88 eV above one group's measured value. Nitrogen moves the valence edge, and this design may miss by another amount.", "quench_ps": 13.8, "partly_crystallised": false, "strongest_bragg_peak_of_the_cations": 0.18, "barriers_ev": {"electrons": 1.346, "holes": 2.356}, "r2scan_gap_at_one_k_point_ev": 2.196, "largest_force_left_ev_angstrom": 0.067, "structure_from_learned_potential": {"lattice_angstrom": [[9.228, 5.328, 0.0], [-9.228, 5.328, 0.0], [0.0, 0.0, 46.055]], "sites_fractional": [["Si", 1.0, 0.5077, 0.5935], ["Si", 0.1678, 0.8386, 0.5958], ["Si", 0.9973, 0.0028, 0.5952], ["Si", 0.1681, 0.3378, 0.5949], ["Si", 0.3324, 0.6702, 0.597], ["Si", 0.3341, 0.1692, 0.5978], ["Si", 0.4987, 0.5055, 0.5958], ["Si", 0.6659, 0.8369, 0.5929], ["Si", 0.5031, 0.0017, 0.5948], ["Si", 0.669, 0.3412, 0.5945], ["Si", 0.8312, 0.6709, 0.5927], ["Si", 0.8391, 0.1769, 0.5956], ["C", 0.1678, 0.6724, 0.5821], ["C", 0.3356, 0.0034, 0.5825], ["C", 0.1671, 0.168, 0.5823], ["C", 0.3333, 0.5053, 0.5814], ["C", 0.4981, 0.8353, 0.5805], ["C", 0.4996, 0.3361, 0.5827], ["C", 0.6657, 0.6701, 0.5806], ["C", 0.8339, 0.0066, 0.5815], ["C", 0.6683, 0.1721, 0.5826], ["C", 0.8326, 0.5036, 0.5798], ["C", 0.0012, 0.8375, 0.5816], ["C", 0.0019, 0.3405, 0.5812], ["Si", 0.1674, 0.6678, 0.5406], ["Si", 0.3336, 0.0005, 0.5409], ["Si", 0.1671, 0.1667, 0.541], ["Si", 0.3334, 0.5013, 0.5407], ["Si", 0.4989, 0.833, 0.5401], ["Si", 0.4993, 0.3334, 0.541], ["Si", 0.6659, 0.6668, 0.5399], ["Si", 0.8338, 0.0017, 0.5403], ["Si", 0.6668, 0.1674, 0.5406], ["Si", 0.8328, 0.5001, 0.5395], ["Si", 0.0007, 0.8344, 0.5403], ["Si", 0.0004, 0.3345, 0.5403], ["C", 0.1667, 0.5, 0.5268], ["C", 0.3333, 0.8333, 0.5268], ["C", 0.1667, 1.0, 0.5268], ["C", 0.3333, 0.3333, 0.5268], ["C", 0.5, 0.6667, 0.5268], ["C", 0.5, 0.1667, 0.5268], ["C", 0.6667, 0.5, 0.5268], ["C", 0.8333, 0.8333, 0.5268], ["C", 0.6667, 1.0, 0.5268], ["C", 0.8333, 0.3333, 0.5268], ["C", 0.0, 0.6667, 0.5268], ["C", 0.0, 0.1667, 0.5268], ["Si", 0.1667, 0.5, 0.4857], ["Si", 0.3333, 0.8333, 0.4857], ["Si", 0.1667, 1.0, 0.4857], ["Si", 0.3333, 0.3333, 0.4857], ["Si", 0.5, 0.6667, 0.4857], ["Si", 0.5, 0.1667, 0.4857], ["Si", 0.6667, 0.5, 0.4857], ["Si", 0.8333, 0.8333, 0.4857], ["Si", 0.6667, 1.0, 0.4857], ["Si", 0.8333, 0.3333, 0.4857], ["Si", 0.0, 0.6667, 0.4857], ["Si", 0.0, 0.1667, 0.4857], ["C", 0.1667, 0.6667, 0.472], ["C", 0.3333, 0.0, 0.472], ["C", 0.1667, 0.1667, 0.472], ["C", 0.3333, 0.5, 0.472], ["C", 0.5, 0.8333, 0.472], ["C", 0.5, 0.3333, 0.472], ["C", 0.6667, 0.6667, 0.472], ["C", 0.8333, 0.0, 0.472], ["C", 0.6667, 0.1667, 0.472], ["C", 0.8333, 0.5, 0.472], ["C", 0.0, 0.8333, 0.472], ["C", 0.0, 0.3333, 0.472], ["Si", 0.1667, 0.6667, 0.431], ["Si", 0.3333, 0.0, 0.431], ["Si", 0.1667, 0.1667, 0.431], ["Si", 0.3333, 0.5, 0.431], ["Si", 0.5, 0.8333, 0.431], ["Si", 0.5, 0.3333, 0.431], ["Si", 0.6667, 0.6667, 0.431], ["Si", 0.8333, 0.0, 0.431], ["Si", 0.6667, 0.1667, 0.431], ["Si", 0.8333, 0.5, 0.431], ["Si", 0.0, 0.8333, 0.431], ["Si", 0.0, 0.3333, 0.431], ["C", 1.0, 0.5, 0.4175], ["C", 0.1667, 0.8333, 0.4175], ["C", 0.0, 0.0, 0.4175], ["C", 0.1667, 0.3333, 0.4175], ["C", 0.3333, 0.6667, 0.4175], ["C", 0.3333, 0.1667, 0.4175], ["C", 0.5, 0.5, 0.4175], ["C", 0.6667, 0.8333, 0.4175], ["C", 0.5, 1.0, 0.4175], ["C", 0.6667, 0.3333, 0.4175], ["C", 0.8333, 0.6667, 0.4175], ["C", 0.8333, 0.1667, 0.4175], ["Si", 1.0, 0.5, 0.3764], ["Si", 0.1667, 0.8333, 0.3764], ["Si", 0.0, 0.0, 0.3764], ["Si", 0.1667, 0.3333, 0.3764], ["Si", 0.3333, 0.6667, 0.3764], ["Si", 0.3333, 0.1667, 0.3764], ["Si", 0.5, 0.5, 0.3764], ["Si", 0.6667, 0.8333, 0.3764], ["Si", 0.5, 1.0, 0.3764], ["Si", 0.6667, 0.3333, 0.3764], ["Si", 0.8333, 0.6667, 0.3764], ["Si", 0.8333, 0.1667, 0.3764], ["C", 0.1667, 0.6667, 0.3627], ["C", 0.3333, 0.0, 0.3627], ["C", 0.1667, 0.1667, 0.3627], ["C", 0.3333, 0.5, 0.3627], ["C", 0.5, 0.8333, 0.3627], ["C", 0.5, 0.3333, 0.3627], ["C", 0.6667, 0.6667, 0.3627], ["C", 0.8333, 0.0, 0.3627], ["C", 0.6667, 0.1667, 0.3627], ["C", 0.8333, 0.5, 0.3627], ["C", 0.0, 0.8333, 0.3627], ["C", 0.0, 0.3333, 0.3627], ["H", 0.1667, 0.6667, 0.3394], ["H", 0.3333, 0.0, 0.3394], ["H", 0.1667, 0.1667, 0.3394], ["H", 0.3333, 0.5, 0.3394], ["H", 0.5, 0.8333, 0.3394], ["H", 0.5, 0.3333, 0.3394], ["H", 0.6667, 0.6667, 0.3394], ["H", 0.8333, 0.0, 0.3394], ["H", 0.6667, 0.1667, 0.3394], ["H", 0.8333, 0.5, 0.3394], ["H", 0.0, 0.8333, 0.3394], ["H", 0.0, 0.3333, 0.3394], ["Si", 0.0024, 0.5148, 0.0016], ["Si", 0.1662, 0.8364, 0.0007], ["Si", 0.9982, 0.0016, 0.9968], ["Si", 0.1726, 0.3337, 0.9994], ["Si", 0.3317, 0.6663, 0.9995], ["Si", 0.333, 0.168, 0.0011], ["Si", 0.5002, 0.5031, 0.0013], ["Si", 0.665, 0.8334, 0.0004], ["Si", 0.4972, 1.0, 0.0004], ["Si", 0.6708, 0.3367, 0.9993], ["Si", 0.8301, 0.6679, 0.9976], ["Si", 0.8331, 0.1726, 0.998], ["C", 0.1707, 0.6739, 0.015], ["C", 0.3332, 0.0025, 0.0145], ["C", 0.1653, 0.1655, 0.0132], ["C", 0.3337, 0.5004, 0.0142], ["C", 0.4993, 0.835, 0.0132], ["C", 0.5015, 0.3351, 0.0127], ["C", 0.6668, 0.6685, 0.0144], ["C", 0.8331, 0.0046, 0.0118], ["C", 0.6662, 0.1678, 0.0129], ["C", 0.8309, 0.5032, 0.014], ["C", 0.9975, 0.8344, 0.0122], ["C", 0.003, 0.3392, 0.0115], ["Si", 0.1676, 0.6682, 0.0552], ["Si", 0.3331, 0.0001, 0.0551], ["Si", 0.166, 0.166, 0.0544], ["Si", 0.3333, 0.5001, 0.0548], ["Si", 0.4998, 0.8335, 0.0545], ["Si", 0.5006, 0.3337, 0.0546], ["Si", 0.667, 0.667, 0.0548], ["Si", 0.8336, 0.0011, 0.0538], ["Si", 0.6669, 0.1667, 0.0544], ["Si", 0.8326, 0.5009, 0.0547], ["Si", 0.999, 0.8333, 0.0538], ["Si", 0.0006, 0.3341, 0.0539], ["C", 0.1667, 0.5, 0.0682], ["C", 0.3333, 0.8333, 0.0682], ["C", 0.1667, 1.0, 0.0682], ["C", 0.3333, 0.3333, 0.0682], ["C", 0.5, 0.6667, 0.0682], ["C", 0.5, 0.1667, 0.0682], ["C", 0.6667, 0.5, 0.0682], ["C", 0.8333, 0.8333, 0.0682], ["C", 0.6667, 1.0, 0.0682], ["C", 0.8333, 0.3333, 0.0682], ["C", 0.0, 0.6667, 0.0682], ["C", 0.0, 0.1667, 0.0682], ["Si", 0.1667, 0.5, 0.1093], ["Si", 0.3333, 0.8333, 0.1093], ["Si", 0.1667, 1.0, 0.1093], ["Si", 0.3333, 0.3333, 0.1093], ["Si", 0.5, 0.6667, 0.1093], ["Si", 0.5, 0.1667, 0.1093], ["Si", 0.6667, 0.5, 0.1093], ["Si", 0.8333, 0.8333, 0.1093], ["Si", 0.6667, 1.0, 0.1093], ["Si", 0.8333, 0.3333, 0.1093], ["Si", 0.0, 0.6667, 0.1093], ["Si", 0.0, 0.1667, 0.1093], ["C", 0.1667, 0.6667, 0.123], ["C", 0.3333, 0.0, 0.123], ["C", 0.1667, 0.1667, 0.123], ["C", 0.3333, 0.5, 0.123], ["C", 0.5, 0.8333, 0.123], ["C", 0.5, 0.3333, 0.123], ["C", 0.6667, 0.6667, 0.123], ["C", 0.8333, 0.0, 0.123], ["C", 0.6667, 0.1667, 0.123], ["C", 0.8333, 0.5, 0.123], ["C", 0.0, 0.8333, 0.123], ["C", 0.0, 0.3333, 0.123], ["Si", 0.1667, 0.6667, 0.164], ["Si", 0.3333, 0.0, 0.164], ["Si", 0.1667, 0.1667, 0.164], ["Si", 0.3333, 0.5, 0.164], ["Si", 0.5, 0.8333, 0.164], ["Si", 0.5, 0.3333, 0.164], ["Si", 0.6667, 0.6667, 0.164], ["Si", 0.8333, 0.0, 0.164], ["Si", 0.6667, 0.1667, 0.164], ["Si", 0.8333, 0.5, 0.164], ["Si", 0.0, 0.8333, 0.164], ["Si", 0.0, 0.3333, 0.164], ["C", 1.0, 0.5, 0.1776], ["C", 0.1667, 0.8333, 0.1776], ["C", 0.0, 0.0, 0.1776], ["C", 0.1667, 0.3333, 0.1776], ["C", 0.3333, 0.6667, 0.1776], ["C", 0.3333, 0.1667, 0.1776], ["C", 0.5, 0.5, 0.1776], ["C", 0.6667, 0.8333, 0.1776], ["C", 0.5, 1.0, 0.1776], ["C", 0.6667, 0.3333, 0.1776], ["C", 0.8333, 0.6667, 0.1776], ["C", 0.8333, 0.1667, 0.1776], ["Si", 1.0, 0.5, 0.2187], ["Si", 0.1667, 0.8333, 0.2187], ["Si", 0.0, 0.0, 0.2187], ["Si", 0.1667, 0.3333, 0.2187], ["Si", 0.3333, 0.6667, 0.2187], ["Si", 0.3333, 0.1667, 0.2187], ["Si", 0.5, 0.5, 0.2187], ["Si", 0.6667, 0.8333, 0.2187], ["Si", 0.5, 1.0, 0.2187], ["Si", 0.6667, 0.3333, 0.2187], ["Si", 0.8333, 0.6667, 0.2187], ["Si", 0.8333, 0.1667, 0.2187], ["C", 0.1667, 0.6667, 0.2324], ["C", 0.3333, 0.0, 0.2324], ["C", 0.1667, 0.1667, 0.2324], ["C", 0.3333, 0.5, 0.2324], ["C", 0.5, 0.8333, 0.2324], ["C", 0.5, 0.3333, 0.2324], ["C", 0.6667, 0.6667, 0.2324], ["C", 0.8333, 0.0, 0.2324], ["C", 0.6667, 0.1667, 0.2324], ["C", 0.8333, 0.5, 0.2324], ["C", 0.0, 0.8333, 0.2324], ["C", 0.0, 0.3333, 0.2324], ["H", 0.1667, 0.6667, 0.2556], ["H", 0.3333, 0.0, 0.2556], ["H", 0.1667, 0.1667, 0.2556], ["H", 0.3333, 0.5, 0.2556], ["H", 0.5, 0.8333, 0.2556], ["H", 0.5, 0.3333, 0.2556], ["H", 0.6667, 0.6667, 0.2556], ["H", 0.8333, 0.0, 0.2556], ["H", 0.6667, 0.1667, 0.2556], ["H", 0.8333, 0.5, 0.2556], ["H", 0.0, 0.8333, 0.2556], ["H", 0.0, 0.3333, 0.2556], ["O", 0.8235, 0.6551, 0.6281], ["O", 0.4252, 0.6607, 0.7518], ["O", 0.9434, 0.817, 0.8976], ["O", 0.9317, 0.9623, 0.8058], ["O", 0.8266, 0.1893, 0.9617], ["O", 0.4797, 0.3787, 0.8896], ["Si", 0.9674, 0.997, 0.6655], ["O", 0.6566, 0.1946, 0.9153], ["O", 0.1963, 0.6037, 0.8569], ["O", 0.9956, 0.0089, 0.962], ["Si", 0.8537, 0.7025, 0.8707], ["N", 0.6982, 0.7064, 0.8628], ["Si", 0.903, 0.0761, 0.8277], ["O", 0.4926, 0.1145, 0.7973], ["N", 0.2606, 0.8907, 0.8232], ["Si", 0.8349, 0.9174, 0.7749], ["Si", 0.508, 0.8312, 0.6429], ["O", 0.6506, 0.8364, 0.6281], ["Si", 0.1418, 0.7224, 0.8429], ["Y", 0.4843, 0.5026, 0.8488], ["Y", 0.1337, 0.4779, 0.9421], ["O", 0.429, 0.4211, 0.7342], ["O", 0.2466, 0.1012, 0.8547], ["O", 0.8268, 0.8475, 0.6807], ["O", 0.4159, 0.6118, 0.809], ["O", 0.9848, 0.5297, 0.6292], ["O", 0.1657, 0.3361, 0.6295], ["O", 0.2496, 0.911, 0.7671], ["O", 0.9105, 0.5997, 0.7594], ["Si", 0.6795, 0.84, 0.696], ["O", 0.0896, 0.6216, 0.8116], ["O", 0.0107, 0.5548, 0.9676], ["O", 0.3268, 0.5457, 0.6975], ["O", 0.9081, 0.406, 0.9236], ["O", 0.1062, 0.7598, 0.7077], ["O", 0.4555, 0.7314, 0.883], ["Y", 0.6296, 0.3189, 0.8768], ["Si", 0.3073, 0.9896, 0.8562], ["Si", 0.2777, 0.6215, 0.8891], ["O", 0.7668, 0.2137, 0.6829], ["O", 0.3372, 0.1566, 0.9646], ["O", 0.1124, 0.9877, 0.6758], ["Si", 0.914, 0.2478, 0.6639], ["O", 0.4724, 0.9985, 0.9643], ["Y", 0.1656, 0.454, 0.8132], ["O", 0.3187, 0.6505, 0.9652], ["O", 0.3911, 0.2829, 0.7821], ["O", 0.5536, 0.8445, 0.6767], ["Si", 0.3284, 0.0053, 0.9516], ["Si", 0.5265, 0.349, 0.7176], ["O", 0.678, 0.3588, 0.7827], ["Si", 0.3652, 0.9418, 0.7932], ["Y", 0.0275, 0.7812, 0.792], ["Y", 0.968, 0.6511, 0.9265], ["O", 0.8244, 0.5485, 0.8851], ["O", 0.3467, 0.9883, 0.6774], ["Si", 0.6552, 0.6657, 0.9515], ["Si", 0.4949, 0.7315, 0.7839], ["O", 0.7263, 0.9615, 0.7194], ["N", 0.7167, 0.939, 0.9024], ["Si", 0.1677, 0.1904, 0.8651], ["Y", 0.3535, 0.3445, 0.927], ["O", 0.511, 0.3637, 0.6835], ["Si", 0.8377, 0.5259, 0.6432], ["Y", 0.2478, 0.9918, 0.722], ["Y", 0.5186, 0.9675, 0.9052], ["Y", 0.8956, 0.1779, 0.7234], ["Si", 0.2832, 0.2953, 0.7587], ["N", 0.9753, 0.1433, 0.6789], ["O", 0.3405, 0.0154, 0.918], ["O", 0.1997, 0.3724, 0.7703], ["O", 0.4771, 0.0684, 0.8652], ["N", 0.342, 0.6924, 0.6345], ["O", 0.6059, 0.6515, 0.918], ["O", 0.9719, 0.726, 0.8427], ["O", 0.1576, 0.1886, 0.9004], ["O", 0.1921, 0.3322, 0.9639], ["O", 0.0354, 0.4085, 0.6748], ["Si", 0.4402, 0.5842, 0.7231], ["O", 0.511, 0.5126, 0.9648], ["O", 0.5198, 0.991, 0.6314], ["O", 0.8728, 0.5588, 0.6765], ["O", 0.9928, 0.0896, 0.8571], ["O", 0.852, 0.1997, 0.6307], ["O", 0.8416, 0.068, 0.7665], ["O", 0.9157, 0.8535, 0.7548], ["O", 0.2053, 0.8345, 0.8726], ["O", 0.7326, 0.0182, 0.8269], ["O", 0.4937, 0.5054, 0.6305], ["O", 0.2696, 0.4785, 0.9035], ["Y", 0.5585, 0.1835, 0.6672], ["O", 0.2364, 0.3421, 0.8468], ["Si", 0.7708, 0.2818, 0.941], ["Y", 0.8846, 0.6928, 0.7146], ["N", 0.3356, 0.1574, 0.6352], ["O", 0.9617, 0.2421, 0.8146], ["O", 0.1824, 0.8619, 0.9646], ["O", 0.6543, 0.8083, 0.9651], ["O", 0.6854, 0.3342, 0.9636], ["Si", 0.2402, 0.9982, 0.653], ["Si", 0.7887, 0.4328, 0.7558], ["Si", 0.522, 0.2862, 0.8011], ["O", 0.9761, 0.9859, 0.6305], ["O", 0.1688, 0.85, 0.6324], ["O", 0.4706, 0.873, 0.7865], ["O", 0.1937, 0.6659, 0.9125], ["N", 0.563, 0.3629, 0.8327], ["N", 0.8088, 0.6652, 0.9603], ["Si", 0.6362, 0.769, 0.8908], ["O", 0.6975, 0.3668, 0.6317], ["O", 0.8412, 0.3174, 0.7507], ["Y", 0.3286, 0.3924, 0.6607], ["O", 0.6677, 0.7903, 0.7809], ["Y", 0.94, 0.0054, 0.9168], ["Y", 0.7373, 0.1591, 0.7932], ["Y", 0.1487, 0.6337, 0.672], ["O", 0.6945, 0.4529, 0.7289], ["O", 0.1961, 0.1587, 0.738], ["O", 0.4769, 0.1835, 0.7236], ["O", 0.6084, 0.6757, 0.7107]]}, "structure_after_r2scan": {"lattice_angstrom": [[9.228, 5.328, 0.0], [-9.228, 5.328, 0.0], [0.0, 0.0, 46.055]], "sites_fractional": [["Si", 0.9991, 0.5039, 0.5937], ["Si", 0.1668, 0.8349, 0.5955], ["Si", 0.9962, 0.9985, 0.5953], ["Si", 0.1674, 0.3347, 0.5954], ["Si", 0.3316, 0.6665, 0.5968], ["Si", 0.3326, 0.1644, 0.5977], ["Si", 0.4981, 0.5008, 0.596], ["Si", 0.6659, 0.8333, 0.593], ["Si", 0.5027, 0.9973, 0.5947], ["Si", 0.6679, 0.3369, 0.5941], ["Si", 0.8311, 0.6674, 0.593], ["Si", 0.8382, 0.1725, 0.5958], ["C", 0.1666, 0.6687, 0.5821], ["C", 0.3354, 0.9999, 0.5825], ["C", 0.1659, 0.165, 0.5825], ["C", 0.333, 0.5017, 0.5816], ["C", 0.4983, 0.8321, 0.5805], ["C", 0.4987, 0.3324, 0.5826], ["C", 0.6655, 0.6668, 0.5809], ["C", 0.8333, 0.0032, 0.5816], ["C", 0.6677, 0.1683, 0.5827], ["C", 0.8323, 0.5006, 0.5799], ["C", 0.0003, 0.8342, 0.5816], ["C", 0.0012, 0.3373, 0.5816], ["Si", 0.1671, 0.667, 0.5406], ["Si", 0.3337, 0.9999, 0.5409], ["Si", 0.1668, 0.1662, 0.5411], ["Si", 0.3334, 0.5006, 0.5408], ["Si", 0.4989, 0.8324, 0.5401], ["Si", 0.4991, 0.3327, 0.541], ["Si", 0.6658, 0.6661, 0.5401], ["Si", 0.8337, 0.0011, 0.5404], ["Si", 0.6667, 0.1667, 0.5407], ["Si", 0.8329, 0.4997, 0.5396], ["Si", 0.0004, 0.8337, 0.5404], ["Si", 0.0004, 0.334, 0.5405], ["C", 0.1667, 0.5, 0.5268], ["C", 0.3333, 0.8333, 0.5268], ["C", 0.1667, 1.0, 0.5268], ["C", 0.3333, 0.3333, 0.5268], ["C", 0.5, 0.6667, 0.5268], ["C", 0.5, 0.1667, 0.5268], ["C", 0.6667, 0.5, 0.5268], ["C", 0.8333, 0.8333, 0.5268], ["C", 0.6667, 1.0, 0.5268], ["C", 0.8333, 0.3333, 0.5268], ["C", 0.0, 0.6667, 0.5268], ["C", 0.0, 0.1667, 0.5268], ["Si", 0.1667, 0.5, 0.4857], ["Si", 0.3333, 0.8333, 0.4857], ["Si", 0.1667, 1.0, 0.4857], ["Si", 0.3333, 0.3333, 0.4857], ["Si", 0.5, 0.6667, 0.4857], ["Si", 0.5, 0.1667, 0.4857], ["Si", 0.6667, 0.5, 0.4857], ["Si", 0.8333, 0.8333, 0.4857], ["Si", 0.6667, 1.0, 0.4857], ["Si", 0.8333, 0.3333, 0.4857], ["Si", 0.0, 0.6667, 0.4857], ["Si", 0.0, 0.1667, 0.4857], ["C", 0.1667, 0.6667, 0.472], ["C", 0.3333, 0.0, 0.472], ["C", 0.1667, 0.1667, 0.472], ["C", 0.3333, 0.5, 0.472], ["C", 0.5, 0.8333, 0.472], ["C", 0.5, 0.3333, 0.472], ["C", 0.6667, 0.6667, 0.472], ["C", 0.8333, 0.0, 0.472], ["C", 0.6667, 0.1667, 0.472], ["C", 0.8333, 0.5, 0.472], ["C", 0.0, 0.8333, 0.472], ["C", 0.0, 0.3333, 0.472], ["Si", 0.1667, 0.6667, 0.431], ["Si", 0.3333, 0.0, 0.431], ["Si", 0.1667, 0.1667, 0.431], ["Si", 0.3333, 0.5, 0.431], ["Si", 0.5, 0.8333, 0.431], ["Si", 0.5, 0.3333, 0.431], ["Si", 0.6667, 0.6667, 0.431], ["Si", 0.8333, 0.0, 0.431], ["Si", 0.6667, 0.1667, 0.431], ["Si", 0.8333, 0.5, 0.431], ["Si", 0.0, 0.8333, 0.431], ["Si", 0.0, 0.3333, 0.431], ["C", 1.0, 0.5, 0.4175], ["C", 0.1667, 0.8333, 0.4175], ["C", 0.0, 0.0, 0.4175], ["C", 0.1667, 0.3333, 0.4175], ["C", 0.3333, 0.6667, 0.4175], ["C", 0.3333, 0.1667, 0.4175], ["C", 0.5, 0.5, 0.4175], ["C", 0.6667, 0.8333, 0.4175], ["C", 0.5, 1.0, 0.4175], ["C", 0.6667, 0.3333, 0.4175], ["C", 0.8333, 0.6667, 0.4175], ["C", 0.8333, 0.1667, 0.4175], ["Si", 1.0, 0.5, 0.3764], ["Si", 0.1667, 0.8333, 0.3764], ["Si", 0.0, 0.0, 0.3764], ["Si", 0.1667, 0.3333, 0.3764], ["Si", 0.3333, 0.6667, 0.3764], ["Si", 0.3333, 0.1667, 0.3764], ["Si", 0.5, 0.5, 0.3764], ["Si", 0.6667, 0.8333, 0.3764], ["Si", 0.5, 1.0, 0.3764], ["Si", 0.6667, 0.3333, 0.3764], ["Si", 0.8333, 0.6667, 0.3764], ["Si", 0.8333, 0.1667, 0.3764], ["C", 0.1667, 0.6667, 0.3627], ["C", 0.3333, 0.0, 0.3627], ["C", 0.1667, 0.1667, 0.3627], ["C", 0.3333, 0.5, 0.3627], ["C", 0.5, 0.8333, 0.3627], ["C", 0.5, 0.3333, 0.3627], ["C", 0.6667, 0.6667, 0.3627], ["C", 0.8333, 0.0, 0.3627], ["C", 0.6667, 0.1667, 0.3627], ["C", 0.8333, 0.5, 0.3627], ["C", 0.0, 0.8333, 0.3627], ["C", 0.0, 0.3333, 0.3627], ["H", 0.1667, 0.6667, 0.3394], ["H", 0.3333, 0.0, 0.3394], ["H", 0.1667, 0.1667, 0.3394], ["H", 0.3333, 0.5, 0.3394], ["H", 0.5, 0.8333, 0.3394], ["H", 0.5, 0.3333, 0.3394], ["H", 0.6667, 0.6667, 0.3394], ["H", 0.8333, 0.0, 0.3394], ["H", 0.6667, 0.1667, 0.3394], ["H", 0.8333, 0.5, 0.3394], ["H", 0.0, 0.8333, 0.3394], ["H", 0.0, 0.3333, 0.3394], ["Si", 0.0019, 0.5107, 0.0016], ["Si", 0.1659, 0.8331, 0.001], ["Si", 0.9982, 0.9983, 0.997], ["Si", 0.1725, 0.33, 0.9996], ["Si", 0.3316, 0.6633, 0.9999], ["Si", 0.3327, 0.1645, 0.0013], ["Si", 0.4994, 0.4991, 0.0014], ["Si", 0.664, 0.8292, 0.0002], ["Si", 0.497, 0.9966, 0.0007], ["Si", 0.6709, 0.3325, 0.9993], ["Si", 0.8301, 0.6647, 0.9977], ["Si", 0.8324, 0.1674, 0.9987], ["C", 0.17, 0.6707, 0.0151], ["C", 0.333, 0.9996, 0.0147], ["C", 0.1653, 0.1624, 0.0134], ["C", 0.3337, 0.4975, 0.0144], ["C", 0.4996, 0.8322, 0.0133], ["C", 0.5017, 0.3318, 0.0126], ["C", 0.6663, 0.6652, 0.0143], ["C", 0.8324, 0.0002, 0.0118], ["C", 0.6657, 0.1645, 0.0131], ["C", 0.8307, 0.4999, 0.0138], ["C", 0.9975, 0.8316, 0.0122], ["C", 0.0026, 0.3358, 0.0115], ["Si", 0.1675, 0.6677, 0.0551], ["Si", 0.333, 0.9996, 0.0552], ["Si", 0.166, 0.1654, 0.0544], ["Si", 0.3333, 0.4996, 0.0548], ["Si", 0.4999, 0.833, 0.0545], ["Si", 0.5006, 0.3331, 0.0544], ["Si", 0.6669, 0.6664, 0.0548], ["Si", 0.8332, 0.0001, 0.0538], ["Si", 0.6666, 0.1661, 0.0544], ["Si", 0.8325, 0.5004, 0.0545], ["Si", 0.9989, 0.8326, 0.0538], ["Si", 0.0007, 0.3337, 0.0538], ["C", 0.1667, 0.5, 0.0682], ["C", 0.3333, 0.8333, 0.0682], ["C", 0.1667, 1.0, 0.0682], ["C", 0.3333, 0.3333, 0.0682], ["C", 0.5, 0.6667, 0.0682], ["C", 0.5, 0.1667, 0.0682], ["C", 0.6667, 0.5, 0.0682], ["C", 0.8333, 0.8333, 0.0682], ["C", 0.6667, 1.0, 0.0682], ["C", 0.8333, 0.3333, 0.0682], ["C", 0.0, 0.6667, 0.0682], ["C", 0.0, 0.1667, 0.0682], ["Si", 0.1667, 0.5, 0.1093], ["Si", 0.3333, 0.8333, 0.1093], ["Si", 0.1667, 1.0, 0.1093], ["Si", 0.3333, 0.3333, 0.1093], ["Si", 0.5, 0.6667, 0.1093], ["Si", 0.5, 0.1667, 0.1093], ["Si", 0.6667, 0.5, 0.1093], ["Si", 0.8333, 0.8333, 0.1093], ["Si", 0.6667, 1.0, 0.1093], ["Si", 0.8333, 0.3333, 0.1093], ["Si", 0.0, 0.6667, 0.1093], ["Si", 0.0, 0.1667, 0.1093], ["C", 0.1667, 0.6667, 0.123], ["C", 0.3333, 0.0, 0.123], ["C", 0.1667, 0.1667, 0.123], ["C", 0.3333, 0.5, 0.123], ["C", 0.5, 0.8333, 0.123], ["C", 0.5, 0.3333, 0.123], ["C", 0.6667, 0.6667, 0.123], ["C", 0.8333, 0.0, 0.123], ["C", 0.6667, 0.1667, 0.123], ["C", 0.8333, 0.5, 0.123], ["C", 0.0, 0.8333, 0.123], ["C", 0.0, 0.3333, 0.123], ["Si", 0.1667, 0.6667, 0.164], ["Si", 0.3333, 0.0, 0.164], ["Si", 0.1667, 0.1667, 0.164], ["Si", 0.3333, 0.5, 0.164], ["Si", 0.5, 0.8333, 0.164], ["Si", 0.5, 0.3333, 0.164], ["Si", 0.6667, 0.6667, 0.164], ["Si", 0.8333, 0.0, 0.164], ["Si", 0.6667, 0.1667, 0.164], ["Si", 0.8333, 0.5, 0.164], ["Si", 0.0, 0.8333, 0.164], ["Si", 0.0, 0.3333, 0.164], ["C", 1.0, 0.5, 0.1776], ["C", 0.1667, 0.8333, 0.1776], ["C", 0.0, 0.0, 0.1776], ["C", 0.1667, 0.3333, 0.1776], ["C", 0.3333, 0.6667, 0.1776], ["C", 0.3333, 0.1667, 0.1776], ["C", 0.5, 0.5, 0.1776], ["C", 0.6667, 0.8333, 0.1776], ["C", 0.5, 1.0, 0.1776], ["C", 0.6667, 0.3333, 0.1776], ["C", 0.8333, 0.6667, 0.1776], ["C", 0.8333, 0.1667, 0.1776], ["Si", 1.0, 0.5, 0.2187], ["Si", 0.1667, 0.8333, 0.2187], ["Si", 0.0, 0.0, 0.2187], ["Si", 0.1667, 0.3333, 0.2187], ["Si", 0.3333, 0.6667, 0.2187], ["Si", 0.3333, 0.1667, 0.2187], ["Si", 0.5, 0.5, 0.2187], ["Si", 0.6667, 0.8333, 0.2187], ["Si", 0.5, 1.0, 0.2187], ["Si", 0.6667, 0.3333, 0.2187], ["Si", 0.8333, 0.6667, 0.2187], ["Si", 0.8333, 0.1667, 0.2187], ["C", 0.1667, 0.6667, 0.2324], ["C", 0.3333, 0.0, 0.2324], ["C", 0.1667, 0.1667, 0.2324], ["C", 0.3333, 0.5, 0.2324], ["C", 0.5, 0.8333, 0.2324], ["C", 0.5, 0.3333, 0.2324], ["C", 0.6667, 0.6667, 0.2324], ["C", 0.8333, 0.0, 0.2324], ["C", 0.6667, 0.1667, 0.2324], ["C", 0.8333, 0.5, 0.2324], ["C", 0.0, 0.8333, 0.2324], ["C", 0.0, 0.3333, 0.2324], ["H", 0.1667, 0.6667, 0.2556], ["H", 0.3333, 0.0, 0.2556], ["H", 0.1667, 0.1667, 0.2556], ["H", 0.3333, 0.5, 0.2556], ["H", 0.5, 0.8333, 0.2556], ["H", 0.5, 0.3333, 0.2556], ["H", 0.6667, 0.6667, 0.2556], ["H", 0.8333, 0.0, 0.2556], ["H", 0.6667, 0.1667, 0.2556], ["H", 0.8333, 0.5, 0.2556], ["H", 0.0, 0.8333, 0.2556], ["H", 0.0, 0.3333, 0.2556], ["O", 0.8247, 0.6492, 0.6285], ["O", 0.4217, 0.6364, 0.7513], ["O", 0.9366, 0.7947, 0.8972], ["O", 0.9282, 0.9325, 0.8057], ["O", 0.8237, 0.1772, 0.9624], ["O", 0.4765, 0.3592, 0.89], ["Si", 0.9645, 0.9819, 0.6655], ["O", 0.6561, 0.1745, 0.9162], ["O", 0.191, 0.5804, 0.8573], ["O", 0.9963, 0.0038, 0.9621], ["Si", 0.8482, 0.6788, 0.8703], ["N", 0.6944, 0.6838, 0.8622], ["Si", 0.9012, 0.0473, 0.8276], ["O", 0.4884, 0.0879, 0.7972], ["N", 0.2612, 0.8638, 0.8238], ["Si", 0.8303, 0.8876, 0.775], ["Si", 0.507, 0.8225, 0.643], ["O", 0.6502, 0.8303, 0.6283], ["Si", 0.1368, 0.6976, 0.8431], ["Y", 0.482, 0.4771, 0.8488], ["Y", 0.1381, 0.4748, 0.9427], ["O", 0.4271, 0.3978, 0.735], ["O", 0.2486, 0.0792, 0.8547], ["O", 0.8243, 0.831, 0.6801], ["O", 0.411, 0.5852, 0.8086], ["O", 0.9834, 0.5231, 0.6298], ["O", 0.167, 0.335, 0.6302], ["O", 0.2463, 0.8822, 0.7672], ["O", 0.9107, 0.5709, 0.7593], ["Si", 0.6757, 0.8186, 0.6956], ["O", 0.0858, 0.5957, 0.8117], ["O", 0.0108, 0.549, 0.9675], ["O", 0.3228, 0.5163, 0.6973], ["O", 0.9081, 0.3922, 0.9241], ["O", 0.1044, 0.7378, 0.7064], ["O", 0.4547, 0.711, 0.8819], ["Y", 0.623, 0.2935, 0.8778], ["Si", 0.3049, 0.9637, 0.8567], ["Si", 0.2785, 0.6034, 0.8888], ["O", 0.7597, 0.189, 0.6838], ["O", 0.3371, 0.1505, 0.9646], ["O", 0.1103, 0.9743, 0.6758], ["Si", 0.9086, 0.2312, 0.6647], ["O", 0.4712, 0.9925, 0.9647], ["Y", 0.1604, 0.4272, 0.8133], ["O", 0.3194, 0.6472, 0.9656], ["O", 0.3877, 0.2586, 0.7828], ["O", 0.5488, 0.8263, 0.677], ["Si", 0.328, 0.9989, 0.9516], ["Si", 0.5227, 0.3228, 0.719], ["O", 0.6754, 0.3344, 0.7834], ["Si", 0.3624, 0.9145, 0.7934], ["Y", 0.0231, 0.7512, 0.7919], ["Y", 0.9589, 0.6332, 0.9268], ["O", 0.8164, 0.5253, 0.8853], ["O", 0.3479, 0.9816, 0.6772], ["Si", 0.6528, 0.6568, 0.9512], ["Si", 0.4914, 0.7046, 0.7836], ["O", 0.7223, 0.9363, 0.7198], ["N", 0.7144, 0.9208, 0.9017], ["Si", 0.166, 0.1651, 0.865], ["Y", 0.3472, 0.326, 0.9274], ["O", 0.5054, 0.336, 0.6849], ["Si", 0.8338, 0.5167, 0.6432], ["Y", 0.2463, 0.9688, 0.7223], ["Y", 0.515, 0.9444, 0.9073], ["Y", 0.8929, 0.152, 0.7243], ["Si", 0.2805, 0.2703, 0.7592], ["N", 0.9731, 0.1284, 0.6791], ["O", 0.3408, 0.0081, 0.9179], ["O", 0.195, 0.3455, 0.7706], ["O", 0.4735, 0.0394, 0.8664], ["N", 0.341, 0.6877, 0.6342], ["O", 0.6051, 0.6383, 0.9176], ["O", 0.9661, 0.6976, 0.8425], ["O", 0.1553, 0.1666, 0.9003], ["O", 0.1927, 0.327, 0.9642], ["O", 0.023, 0.3923, 0.676], ["Si", 0.4377, 0.5588, 0.7228], ["O", 0.5096, 0.5054, 0.9648], ["O", 0.5203, 0.9838, 0.6315], ["O", 0.8505, 0.5332, 0.677], ["O", 0.9918, 0.0611, 0.8568], ["O", 0.8486, 0.1903, 0.6312], ["O", 0.8367, 0.0381, 0.767], ["O", 0.9113, 0.8242, 0.7547], ["O", 0.1945, 0.8104, 0.8727], ["O", 0.7305, 0.9888, 0.8269], ["O", 0.4934, 0.495, 0.6308], ["O", 0.266, 0.4596, 0.9037], ["Y", 0.5632, 0.171, 0.666], ["O", 0.2329, 0.3169, 0.8468], ["Si", 0.77, 0.2682, 0.9415], ["Y", 0.8813, 0.6675, 0.7149], ["N", 0.3325, 0.1505, 0.6353], ["O", 0.9578, 0.2135, 0.8148], ["O", 0.1823, 0.8572, 0.9648], ["O", 0.6512, 0.7998, 0.9648], ["O", 0.687, 0.3266, 0.9635], ["Si", 0.2398, 0.99, 0.653], ["Si", 0.785, 0.4049, 0.7563], ["Si", 0.5186, 0.2595, 0.8015], ["O", 0.9747, 0.977, 0.6305], ["O", 0.1691, 0.8449, 0.632], ["O", 0.4707, 0.8486, 0.7865], ["O", 0.2053, 0.6584, 0.9125], ["N", 0.5592, 0.3342, 0.8335], ["N", 0.8081, 0.6599, 0.9603], ["Si", 0.635, 0.7517, 0.8896], ["O", 0.695, 0.3584, 0.6311], ["O", 0.8346, 0.287, 0.7515], ["Y", 0.3299, 0.3672, 0.66], ["O", 0.6636, 0.7591, 0.781], ["Y", 0.936, 0.9846, 0.917], ["Y", 0.7298, 0.1268, 0.7936], ["Y", 0.1525, 0.6141, 0.6716], ["O", 0.6909, 0.4276, 0.7297], ["O", 0.193, 0.1332, 0.7385], ["O", 0.4717, 0.1596, 0.7269], ["O", 0.6051, 0.6528, 0.71]]}, "definitions": "The barrier for holes is the channel's valence edge less the insulator's, and that for electrons is the insulator's conduction edge less the channel's. By our own rule, the glass's valence edge passes over one filled level for every 20 anions, which in oxides usually puts it 0.2 to 0.7 eV under the highest, and with nitrogen can put it further. Its conduction edge passes over up to as many empty levels that are spread over fewer than ten atoms.", "run_times": ["r²SCAN and HSE06 on the channel's crystal (8 atoms): 8 s on 16 vCPUs (Intel Xeon).", "melt, quench and vibrations of the glass with PET-MAD, 6 runs (109 atoms): 1,923 to 4,652 s each on 4 vCPUs (AMD EPYC).", "r²SCAN relaxation of the glass in the DFT code, 6 runs (109 atoms): 134 to 422 s each on 16 vCPUs (AMD EPYC, Intel Xeon).", "levels of the glass in the DFT code, once with HSE06 and twice with dielectric-dependent PBE0, 6 runs (109 atoms): 212 to 875 s each on 16 vCPUs (AMD EPYC, Intel Xeon).", "melt and quench of the insulator on the channel with PET-MAD, 10 runs (288 atoms): 916 to 1,949 s each on 16 vCPUs (AMD EPYC, Intel Xeon).", "r²SCAN relaxation of the stack in the DFT code, 10 runs (384 atoms): 210 to 417 s each on 16 vCPUs (AMD EPYC, Intel Xeon)."]}